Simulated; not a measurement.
{"formula": "K2AgVS4", "space_group": "Fddd", "property": "relaxed structure and ground state", "method": {"name": "BEEF-vdW", "program": "VASP 6.6.1", "in_general": "The crystal is relaxed with density functional theory in VASP, a plane-wave PAW code, using BEEF-vdW, a nonlocal van der Waals functional that was trained on molecules, solids and surfaces, with spin. DFT starts from a learned potential's guess (PET-MAD or PET-OMat) where that lies near the starting structure, and from the starting structure too where the guess goes far. A few collinear magnetic orders are tried wherever a moment survives, and the relaxation keeps the starting symmetry unless such an order lowers it. All this is at 0 K, for perfectly ordered crystals, without zero-point energy, spin–orbit coupling or a Hubbard U. VASP gives the energies, forces and stresses, and our own optimiser moves the atoms and the cell, with the stress corrected for the finite cutoff."}, "structure": {"origin_choice": 2, "cell": {"a": 5.897, "b": 13.27, "c": 22.79}, "sites": [["K", "16g", 0.125, 0.125, 0.4441], ["Ag", "8a", 0.125, 0.125, 0.125], ["V", "8b", 0.125, 0.125, 0.625], ["S", "32h", 0.0743, 0.2756, 0.9315]], "relaxed_in": "BEEF-vdW", "starting_structure": "a measured one from the Crystallography Open Database", "before_relaxation": {"space_group": "Fddd", "origin_choice": 2, "cell": {"a": 5.807, "b": 12.939, "c": 22.296}, "sites": [["K", "16g", 0.125, 0.125, 0.4442], ["Ag", "8a", 0.125, 0.125, 0.125], ["V", "8b", 0.125, 0.125, 0.625], ["S", "32h", 0.0781, 0.2739, 0.9324]]}}, "values": {"volume_Å3_per_atom": 27.86, "density_g_per_cm3": 2.72, "formation_energy_eV_per_atom": -0.996, "band_gap_eV": 1.35, "least_direct_gap_eV": 1.44, "magnetic_order": "none"}, "measured": ["Measured at an unlisted temperature: a = 5.807 Å, b = 12.939 Å and c = 22.296 Å (Bensch and Dürichen, Chemische Berichte, 1996; COD 1509426). The relaxed volume is 6.5% larger. In the measured cell, the relaxed fractional coordinates put every atom within 0.04 Å of its measured place."], "notes_on_the_results": {"notes": ["Relaxed K₂AgVS₄: space group Fddd, 16 atoms in the primitive cell, 27.86 Å³ per atom, 2.72 g/cm³", "Neighbours: K has 8 S at 3.33 to 3.82 Å. Ag has 4 S at 2.56 Å and 2 V at 2.95 Å [AgS₄ tetrahedron, angles 92 to 120°]. V has 4 S at 2.19 Å and 2 Ag at 2.95 Å [VS₄ tetrahedron, angles 106 to 115°]. S has 1 V at 2.19 Å, 1 Ag at 2.56 Å (V–S–Ag 76°) and 4 K at 3.33 to 3.82 Å. The shortest K–Ag distance is 3.96 Å and K–V 3.96 Å.", "Formation energy: −0.996 eV per atom, from bcc K (space group Im-3m), fcc Ag (space group Fm-3m), bcc V (space group Im-3m) and orthorhombic S₈ (space group Fddd).", "Magnetism: no moments survive from a start with parallel spins.", "Band gap (BEEF-vdW): 1.35 eV, indirect, from a point near k = (0.49, 0, 0) to Γ. The least direct gap is 1.44 eV, at a point near k = (0.49, 0, 0). Here k is in the reciprocal axes of the conventional cell."]}, "run_times": {"this_calculation": ["VASP, BEEF-vdW single point, 2 runs (16 atoms): 51 s (15 k-points, spin-polarised, light settings) and 97 s (48 k-points) on 32 vCPUs.", "The learned potential PET-OMat, finite-difference Hessian to precondition DFT's relaxation (16 atoms): 8 s on 4 vCPUs (AMD EPYC).", "VASP, BEEF-vdW relaxation (16 atoms, 15 k-points, 3 steps): 2.5 min on 32 vCPUs (Intel Xeon).", "VASP, BEEF-vdW single point with band energies (16 atoms, 20 k-points, bands at 96 k-points): 7.3 min on 32 vCPUs (AMD EPYC).", "Together these used 6.5 vCPU-hours."]}}